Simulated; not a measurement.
{"material": "amorphous Ni₆₀Zr₂₉Ti₁₁", "family": "amorphous metals", "design": {"base": "Ni", "second": "Zr", "second_percent": 29, "third": "Ti", "third_percent": 11, "fourth": null, "fourth_percent": 0}, "nominal_atomic_percent": {"Ni": 60.0, "Ti": 11.0, "Zr": 29.0}, "method": "One cell of this glass, which learned potentials quenched from the melt and DFT then relaxed. One cell's values scatter about the glass's. So fast a quench leaves more disorder than a real glass has, and the composition may really crystallise or unmix. VASP then calculated the cells in r²SCAN at one k-point, without spin. A cell counts as relaxed if no force is over 0.15 eV/Å. For the moduli, our DFT code relaxed the atoms of this cell further, to a tolerance of 0.01 eV/Å, in r²SCAN at one k-point, at VASP's volume and with spin treated as in VASP. No atom moved by more than 0.06 Å. Our DFT code then relaxed the atoms again under each of six strains, at ±1%. A cell gives no moduli if an atom then moves by over 0.15 Å. One k-point is coarse for a metal, so a finer mesh could move the moduli either way. The moduli are Voigt's averages, an upper bound. Neighbours are counted within the mean of their solid-angle shells, and their means are over the atoms. The mean bond length averages each kind of bond's median. The formation energy is from the elements' crystals and molecules, whose runs had their own cutoff and k-meshes, with no correction.", "check_against_measurements": {"summary": "Against measurements on amorphous metals, this method's mean error, and its root-mean-square error in a change, were: density 3% high and 9% (31 cases); Young's modulus 9% low and 17% (58 cases, and 2 with no value). Over amorphous materials of all sorts, they were 1% high and 2% for 50 bond lengths, and 1% high and 13% for 53 coordination numbers. No formation energy or thermal conductivity was compared. Magnetisations were compared almost only for alloys rich in Fe, Co and Ni. The spins start parallel, so a dilute alloy can keep a moment here and really be no ferromagnet, as Co₄₅Y₅₅ did, with 0.12 T. Moduli for which DFT relaxed the atoms under strain, as here, weren't compared with measurements. In those that were, a learned potential proposed how the atoms shift, which relaxes them less fully, and so gives stiffer values. So this record's method is probably further below measured moduli, on average, than that comparison shows.", "properties": {"density": {"bar": "missed, with an error in a change of 9%, against a bar of 5.5% and 80% for predicting no change", "least_change_taken_as_resolved": "10%"}, "Young's modulus": {"bar": "unchecked", "least_change_taken_as_resolved": "22%"}}}, "atoms_in_the_cell": {"Ni": 60, "Ti": 11, "Zr": 29}, "density_g_per_cm3": 7.694, "youngs_modulus_gpa": 106.281, "mean_coordination": 12.06, "mean_bond_length_angstrom": 2.733, "formation_energy_ev_per_atom": -0.334, "bulk_modulus_gpa": 157.599, "shear_modulus_gpa": 38.297, "failures": [], "structure_from_the_learned_potential": {"cubic_cell_side_angstrom": 11.296, "positions_angstrom": {"Ni": [[5.778, 9.545, 9.412], [6.21, 3.32, 10.12], [8.725, 7.576, 10.987], [2.542, 10.857, 2.019], [1.266, 10.224, 7.946], [7.223, 3.297, 7.821], [8.284, 11.161, 6.5], [10.715, 8.723, 8.601], [10.126, 10.37, 4.708], [11.293, 1.751, 10.488], [6.37, 1.225, 6.941], [9.85, 7.965, 3.842], [3.896, 5.462, 5.149], [6.876, 0.186, 2.006], [7.223, 8.349, 4.146], [0.343, 11.259, 0.842], [1.578, 4.289, 0.77], [2.882, 10.08, 4.29], [1.427, 3.282, 3.313], [1.004, 2.323, 5.609], [5.184, 7.036, 3.637], [1.841, 5.416, 9.801], [6.363, 1.987, 3.879], [3.189, 3.212, 5.968], [5.697, 5.26, 8.421], [9.375, 5.219, 0.686], [0.738, 6.866, 3.504], [7.176, 9.723, 0.321], [7.098, 5.846, 4.538], [3.408, 8.44, 2.049], [2.266, 3.028, 10.009], [6.775, 4.817, 0.674], [10.367, 3.385, 4.362], [8.443, 3.018, 11.195], [4.626, 0.234, 3.029], [2.361, 1.119, 3.856], [5.81, 4.609, 2.978], [10.353, 7.343, 1.535], [0.65, 5.824, 7.671], [0.229, 1.417, 7.914], [2.719, 7.155, 6.655], [7.851, 5.476, 6.936], [4.248, 1.724, 10.687], [7.216, 7.499, 8.318], [3.678, 7.738, 10.995], [4.421, 7.488, 8.57], [4.965, 6.487, 1.373], [10.145, 1.251, 5.822], [10.729, 2.829, 1.314], [1.952, 9.398, 0.211], [4.442, 0.112, 8.332], [10.754, 10.942, 9.59], [8.667, 0.981, 3.561], [10.841, 6.696, 10.337], [3.427, 9.579, 9.455], [5.098, 9.364, 4.986], [2.477, 1.182, 7.247], [4.026, 2.821, 3.581], [1.568, 3.494, 7.785], [10.383, 10.546, 7.184]], "Ti": [[9.728, 6.693, 8.099], [2.978, 7.706, 4.354], [6.94, 10.955, 4.499], [6.177, 10.053, 7.151], [10.839, 9.118, 11.173], [1.093, 11.163, 5.689], [11.1, 4.963, 2.425], [3.324, 9.507, 6.907], [8.15, 2.37, 5.613], [3.34, 5.281, 7.757], [5.686, 9.167, 2.492]], "Zr": [[4.521, 10.541, 0.337], [5.618, 7.125, 6.311], [5.684, 2.41, 1.365], [4.426, 2.688, 8.283], [0.39, 8.207, 6.031], [8.626, 8.6, 6.171], [6.161, 7.426, 10.683], [7.723, 6.719, 2.145], [10.324, 3.742, 7.087], [11.011, 4.121, 10.153], [2.402, 1.976, 1.275], [1.568, 6.844, 0.789], [5.788, 3.918, 5.641], [8.328, 3.534, 2.622], [9.107, 1.511, 8.602], [3.271, 5.055, 2.688], [1.735, 7.841, 9.069], [2.054, 0.406, 9.848], [6.507, 0.813, 9.785], [8.84, 9.716, 2.366], [9.113, 0.715, 0.47], [0.714, 9.342, 2.833], [4.163, 4.784, 10.793], [8.433, 9.624, 9.294], [9.513, 5.775, 4.979], [11.148, 1.093, 3.21], [4.31, 0.816, 5.527], [1.338, 5.039, 5.322], [8.041, 5.047, 9.618]]}}, "structure_relaxed_by_dft": {"cubic_cell_side_angstrom": 11.304, "positions_angstrom": {"Ni": [[5.796, 9.452, 9.395], [6.268, 3.278, 10.103], [8.724, 7.532, 10.943], [2.562, 10.874, 1.976], [1.312, 10.258, 7.951], [7.253, 3.324, 7.795], [8.246, 11.179, 6.798], [10.735, 8.774, 8.565], [10.112, 10.375, 4.693], [11.296, 1.766, 10.571], [6.326, 1.264, 6.938], [9.889, 7.967, 3.837], [3.924, 5.461, 5.105], [6.894, 0.157, 2.02], [7.295, 8.403, 4.181], [0.303, 11.187, 0.834], [1.493, 4.237, 0.765], [2.903, 10.076, 4.296], [1.389, 3.282, 3.292], [0.943, 2.314, 5.607], [5.196, 7.07, 3.633], [1.856, 5.41, 9.8], [6.354, 1.987, 3.908], [3.159, 3.177, 5.909], [5.692, 5.225, 8.442], [9.379, 5.24, 0.683], [0.772, 6.916, 3.454], [7.207, 9.646, 0.37], [7.066, 5.85, 4.528], [3.438, 8.425, 2.061], [2.267, 2.999, 9.992], [6.758, 4.807, 0.679], [10.343, 3.378, 4.333], [8.45, 3.041, 11.249], [4.643, 0.262, 2.972], [2.358, 1.111, 3.868], [5.762, 4.616, 2.981], [10.336, 7.355, 1.508], [0.629, 5.844, 7.647], [0.217, 1.46, 7.95], [2.734, 7.115, 6.655], [7.822, 5.52, 6.948], [4.278, 1.693, 10.659], [7.195, 7.481, 8.348], [3.678, 7.717, 10.99], [4.388, 7.435, 8.603], [4.954, 6.466, 1.388], [10.088, 1.219, 5.775], [10.66, 2.902, 1.348], [1.963, 9.378, 0.219], [4.411, 0.067, 8.347], [10.767, 10.958, 9.602], [8.685, 1.091, 3.452], [10.862, 6.692, 10.313], [3.447, 9.562, 9.466], [5.167, 9.443, 4.985], [2.456, 1.188, 7.254], [4.012, 2.838, 3.555], [1.542, 3.525, 7.752], [10.414, 10.594, 7.195]], "Ti": [[9.733, 6.715, 8.131], [2.999, 7.717, 4.358], [7.136, 11.024, 4.605], [6.147, 10.046, 7.174], [10.849, 9.094, 11.186], [1.075, 11.179, 5.678], [11.088, 5.005, 2.468], [3.316, 9.475, 6.855], [8.152, 2.455, 5.619], [3.357, 5.233, 7.754], [5.708, 9.218, 2.538]], "Zr": [[4.583, 10.519, 0.31], [5.607, 7.165, 6.344], [5.747, 2.368, 1.353], [4.404, 2.644, 8.265], [0.417, 8.213, 6.029], [8.667, 8.62, 6.227], [6.151, 7.351, 10.709], [7.725, 6.762, 2.13], [10.29, 3.777, 7.085], [11.021, 4.134, 10.109], [2.537, 2.0, 1.324], [1.573, 6.849, 0.764], [5.753, 3.922, 5.679], [8.299, 3.645, 2.666], [9.138, 1.621, 8.695], [3.208, 5.111, 2.661], [1.74, 7.84, 9.052], [2.044, 0.386, 9.956], [6.533, 0.779, 9.716], [8.896, 9.732, 2.369], [9.115, 0.734, 0.487], [0.737, 9.37, 2.851], [4.149, 4.682, 10.823], [8.443, 9.631, 9.324], [9.492, 5.802, 5.01], [11.165, 1.071, 3.15], [4.339, 0.814, 5.495], [1.351, 5.043, 5.315], [8.055, 5.027, 9.607]]}}, "run_times": ["tight r²SCAN relaxation in our DFT code, 6 runs (100 atoms): 29 to 170 s each on 16 vCPUs (AMD EPYC, Intel Xeon).", "r²SCAN relaxations in our DFT code at a strain of each sign, 19 runs (100 atoms): 65 to 200 s each on 16 vCPUs (AMD EPYC, Intel Xeon)."]}